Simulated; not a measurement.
{"formula": "CaSnSiO5", "space_group": "C2/c", "property": "elastic stiffness", "method": {"name": "r²SCAN, from the stresses under small strains with the atoms relaxed, at 0 K", "program": "dft", "known_error": "In our tests of r²SCAN on semiconductors and insulators without moments, the bulk modulus was typically 6% from the measured one (167 crystals), and the shear modulus 4%, mostly too high (57)."}, "notes": ["The values leave out spin–orbit coupling.", "The remaining notes are on the crystal's structure and ground state.", "The gap in r²SCAN is typically 20 to 30% too narrow, by our tests."], "caution": "Some of these results are doubtful; see the notes after them.", "values": {"bulk_modulus_GPa": null, "shear_modulus_GPa": null, "young_modulus_GPa": null, "poisson_ratio": null, "elastically_stable": null, "elastic_constants_GPa": null, "density_g_per_cm3": 4.52}, "measured": ["Measured: density 4.3 g/cm³ (malayaite)."], "structure": {"cell": {"a": 6.696, "b": 8.902, "c": 7.172, "beta": 113.48}, "sites": [["Ca", "4e", 0, 0.3369, 0.25], ["Sn", "4a", 0, 0, 0], ["Si", "4e", 0, 0.6812, 0.25], ["O", "4e", 0, 0.0876, 0.25], ["O", "8f", 0.1092, 0.2131, 0.628], ["O", "8f", 0.1752, 0.4333, 0.9124]], "relaxed_in": "r²SCAN", "starting_structure": "a measured one from the Crystallography Open Database"}, "ground_state": {"method": "r²SCAN", "program": "dft", "energy_above_hull_meV_per_atom": 0, "magnetic_order": "none"}, "notes_on_the_results": {"notes": ["A strain of about 1% moves atoms by up to 0.19 Å, too far for the stresses to be taken as linear in it, so there are no reliable elastic constants. The crystal is very soft along that motion, or unstable. Atoms of the site Ca move furthest, one of them roughly along c, under the strain ε₅ = −1.5%, ε₆ = +1.5% (x along a and y in the plane of a and b).", "A linear fit to the stresses all the same gives, in GPa, C₁₁ = 186, C₁₂ = 75.0, C₁₃ = 62.9, C₂₂ = 322, C₂₃ = 93.9, C₃₃ = 213, C₄₄ = 41.1, C₅₅ = 85.0, C₆₆ = 25.2, C₁₅ = 39.2, C₂₅ = 4.5, C₃₅ = −13.7, C₄₆ = 33.8 (atoms relaxed under strains of about 1%, x along a and y in the plane of a and b). By those the crystal would be mechanically unstable. These numbers may be far off, and don't count as results."]}, "run_times": {"this_property": ["r²SCAN relaxation in a fixed cell for the elastic constants, 8 runs (16 atoms, 100 k-points): from 16 s (6 steps) to 1.8 min (11 steps) on 16 vCPUs, summing to 7.7 min."]}}